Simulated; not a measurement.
{"formula": "Sr6Y2Al4O15", "space_group": "C2", "property": "point defect", "of": {"defect": "Li on Sr's site", "site": ["Sr", "2a", 0, 0, 0]}, "method": {"name": "r²SCAN supercell at one k-point, searched from several starting structures in PBEsol, corrected for its size, and set against HSE06's band edges", "program": "VASP 6.6.1, with our DFT code for the band edges and the permittivity, and pydefect 0.10.1 for the correction", "known_error": "Twenty-four acceptors' levels were 0.26 eV from measured ones on average, and mostly too deep; formation energies were 0.5 eV off for Schottky and Frenkel pairs, nearly all in halides, and a like calculation of neutral oxygen vacancies was 0.8 eV off."}, "notes": ["Places off the site weren't searched at a charge of −1, and so small an ion may lie lower at one. Only the nearest neighbours are listed, so longer bonds may be left out. HSE06 often makes so wide a gap too narrow, by a few tenths of an eV or, in the widest, by over 2 eV, so levels may lie further from one edge or both than is given, and one just inside the true gap may be missed. The edges' error also passes into the formation energies of charged states, and of those with a shallow or localised carrier.", "The remaining notes are on the crystal's structure and ground state.", "The gap in r²SCAN is typically 20 to 30% too narrow, by our tests."], "caution": "Some of these results are doubtful; see the notes after them.", "structure": {"cell": {"a": 17.58, "b": 5.733, "c": 7.697, "beta": 90.75}, "sites": [["Sr", "2a", 0, 0, 0], ["Sr", "2b", 0, 0.9351, 0.5], ["Sr", "4c", 0.1591, 0.5644, 0.9671], ["Sr", "4c", 0.1733, 0.5451, 0.5042], ["Y", "4c", 0.157, 0.0404, 0.2463], ["Al", "4c", 0.0131, 0.5004, 0.2267], ["Al", "4c", 0.1907, 0.0521, 0.7561], ["O", "2a", 0, 0.5037, 0], ["O", "4c", 0.0432, 0.2159, 0.272], ["O", "4c", 0.0706, 0.6136, 0.6918], ["O", "4c", 0.0883, 0.7039, 0.2589], ["O", "4c", 0.1371, 0.0324, 0.9481], ["O", "4c", 0.1592, 0.0398, 0.5372], ["O", "4c", 0.2399, 0.3199, 0.7667], ["O", "4c", 0.2393, 0.3293, 0.2269]], "relaxed_in": "r²SCAN", "starting_structure": "a calculated one from the Materials Project"}, "values": {"host_band_gap_eV": 5.72, "stable_charges": [-1], "further_charges_may_be_stable": true, "transition_levels": [], "formation_energy_with_fermi_level_at_valence_band_top_eV": {"-1": 3.15}, "formation_energy_with_fermi_level_in_mid_gap_eV": 0.28, "growth_for_these_energies": {"favours_the_defect": "most", "chemical_potentials_from_elements_at_0_K_eV": {"Li": -2.58, "Sr": -4.9}, "in_equilibrium_with": ["O₂ gas at 1000 K and 1 bar", "solid SrY₂O₄ from the Materials Project", "solid LiAlO₂ from the Materials Project", "solid LiSr₂AlO₄ from our own calculations"]}}, "ground_state": {"method": "r²SCAN", "program": "our DFT code", "energy_above_hull_meV_per_atom": 0, "magnetic_order": "none"}, "notes_on_the_results": {"notes": ["Charges from +1 to −1 were calculated, in a supercell of 81 atoms whose images lie 9.6 Å apart. There, at one k-point, VASP relaxed ten defect structures with PBEsol, and then, with r²SCAN, the best at each charge that the defect held. A relaxation stops, often at its first step in the second functional, once it is predicted to gain under 4 meV more in the first or 8 meV in the second, and that gain is counted. One that runs out of steps may have up to 50 meV left. The size correction (after Kumagai and Oba) uses a static permittivity of 12 to 21 by axis. Of three sites it is on the one that is lowest at a charge of −1, by 0.23 and 0.58 eV in PBEsol. Its other charges were started only there, and on another site its levels may differ. Of the four sites that Sr has, only three were calculated.", "Aligned by the mean electrostatic potential, HSE06's valence-band top lies 0.77 eV below r²SCAN's, and its conduction-band bottom 0.14 eV above r²SCAN's, whose gap is 4.82 eV with the supercell's settings. Unless it is said below, a deep level stays put while those edges move, so its depth changes by that edge's shift.", "It isn't known whether the defect can turn positive.", "At a charge of −1, it has 5 O at 2.09 to 2.47 Å, where Sr had 6 O at 2.46 to 2.89 Å, and lies 0.8 Å off the site. At a charge of 0 the defect has the localised hole. 77% of its orbital is on one O, with 9% on another O nearby. The first O's bond to Al, of 1.77 Å, lengthens by 0.04 Å, its bond to Y, of 2.26 Å, lengthens by 0.20 Å, its bond to Li, of 2.35 Å, lengthens by 0.52 Å, and its 2 bonds to Sr, of 2.69 to 3.09 Å, change by between −0.01 and +0.20 Å. The O moves 0.18 Å relative to those neighbours.", "The following capture's numbers are only for information, and aren't settled, since the energy of one of its two charges isn't. At a charge of 0 the defect can capture an electron from the conduction-band bottom, which frees 4.65 eV. The atoms then move, by 3.7 amu^½ Å in mass-weighted distance, and give 1.30 eV to phonons, so the emission peaks at 3.35 eV. Of that relaxation, 0.44 eV is the correction for the cell's size, mostly for the ions' polarisation beyond it. The motion and its forces are only those within the cell. By the forces that set off that motion, the phonons' mean energy is 56 meV, and so the Huang–Rhys factor is 23. That makes the band 0.64 eV wide at half its height in the cold, and 0.72 eV at 300 K. The two states' parabolas cross 2.2 eV up, which is the classical barrier to capture without light. Any error in HSE06's gap passes into these energies.", "A hole traps itself beside it by 1.07 eV, and in the perfect crystal by 1.05 eV, so the defect hardly binds it, and the energy and levels at a charge of 0 aren't counted.", "These numbers aren't settled, and are only for information. With the Fermi level at the valence-band top, the formation energy came out at 3.04 eV at a charge of +1 and 2.07 eV at 0. A localised carrier's energy is from an orbital of the distorted cell without it, and moves with its band edge from r²SCAN to HSE06. Counted from the valence-band top, the runs put the level (0/−1) at 1.07 eV.", "O₂ is taken as no richer than at 1000 K and 1 bar, and all else is at 0 K. With the Fermi level less than 2.58 eV below the conduction-band bottom its energy is below zero, so it would form until it had pushed the Fermi level back."]}, "run_times": {"this_property": ["Our DFT code, r²SCAN single point (27 atoms, 24 k-points): 18 s on 4 vCPUs (Intel Xeon).", "Our DFT code, HSE06 single point with band energies (27 atoms, 15 k-points, bands at 3 k-points): 6.9 min on 16 vCPUs (Intel Xeon).", "Our DFT code, r²SCAN single point with band energies (27 atoms, 50 k-points, bands at 4 k-points): 35 s on 16 vCPUs (Intel Xeon).", "Our DFT code, r²SCAN DFPT Γ-point phonons, permittivity and Born charges with their ground state (27 atoms, 24 k-points, 48-point k-mesh for the field's response in a reduced basis): 33 min on 16 vCPUs (Intel Xeon).", "pydefect, finite-size charge corrections, 17 runs: 2 to 7 s each on 4 vCPUs (AMD EPYC), summing to 53 s.", "Its runs, timed or not, include those on the perfect crystal, and any on an element, but not those behind its hull of competing phases."]}}